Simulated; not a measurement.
{"formula": "Pd6Pt2Al", "space_group": "P4_2/mnm", "property": "relaxed structure and formation energy", "method": {"name": "r²SCAN", "program": "dft", "known_error": "On alloys and other crystals with few anions or none in our tests, it missed measured formation enthalpies by 0.05 eV per atom and volumes by 1.5% on average. Its competing phases and elements may have used any of our builds. Put on one zero, their energies agreed within 0.13 meV per atom in nine of ten, but about one magnetic run in fifty ended in another state."}, "notes": ["A learned potential took the relaxation's first steps, and DFT finished it. No distortion of lower symmetry was looked for, except any that an order of spins or orbitals brings, so the crystal may be unstable against one.", "The values with spin–orbit coupling rest on a further run, with no atom moved. All the others leave it out.", "The hull is built from a list of measured and predicted phases of these elements, in the same method. Most of those were relaxed by a learned potential and then loosely by DFT, which in a few left the potential's cell as it was.", "In our tests the cohesive energies of 22 transition metals missed by 0.4 eV per atom on average, and a compound carries its elements' errors in proportion.", "The states at the Fermi level are averaged over about 0.1 eV.", "A label such as Pd1 counts that element's sites, in the structure's order.", "The formation energy is relative to fcc Pd (ferromagnetic in r²SCAN, unlike the real metal; the moments lower that metal by about 10 meV per Pd atom), fcc Pt and fcc Al.", "Our list of phases has no other structure of this formula, so none was compared."], "values": {"formation_energy_eV_per_atom": -0.322, "energy_above_hull_meV_per_atom": 6, "cohesive_energy_eV_per_atom": 4.72, "band_gap_eV": 0.0, "states_at_fermi_level_per_eV_per_atom": 1.14, "unenhanced_sommerfeld_coefficient_mJ_per_K2_per_mol_of_atoms": 2.69, "density_g_per_cm3": 13.17, "volume_Å3_per_atom": 14.79, "magnetic_order": "none", "formation_energy_with_spin_orbit_eV_per_atom": -0.316, "band_gap_with_spin_orbit_eV": 0.0, "states_at_fermi_level_with_spin_orbit_per_eV_per_atom": 1.14, "dimensions_of_bonding": 3, "is_polar": false, "nearest_neighbours_Å": {"Pt–Al": 2.7, "Pd–Pt": 2.71, "Pd–Al": 2.73}, "neighbours": {"Pd1": "4 Pt (2 at 2.71 and 2 at 2.81 Å), 6 Pd (4 at 2.73 and 2 at 2.77 Å) and 2 Al at 2.76 Å [cuboctahedron]", "Pd2": "1 Al at 2.73 Å, 8 Pd at 2.73 to 2.82 Å and 3 Pt (2 at 2.74 and 1 at 2.81 Å) [cuboctahedron]", "Pt": "2 Al at 2.70 Å and 10 Pd (2 at 2.71, 4 at 2.74 and 4 at 2.81 Å) [cuboctahedron]", "Al": "4 Pt at 2.70 Å and 8 Pd (4 at 2.73 and 4 at 2.76 Å) [cuboctahedron]"}, "shortest_distances_of_other_pairs_Å": {"Pt–Pt": 3.74, "Al–Al": 3.88}, "lowest_mixture_of_other_formulas": [{"formula": "Pd5Al", "space_group": "Pnma", "share_of_atoms": 0.481, "formation_energy_eV_per_atom": -0.463, "structure_is_from": "the Materials Project"}, {"formula": "Pd3Pt", "space_group": "Cmmm", "share_of_atoms": 0.272, "formation_energy_eV_per_atom": -0.026, "structure_is_by_analogy": true}, {"formula": "Pd2Pt5Al", "space_group": "I4/mmm", "share_of_atoms": 0.247, "formation_energy_eV_per_atom": -0.395, "structure_is_by_analogy": true}], "energy_above_that_mixture_meV_per_atom": 6}, "structure": {"cell": {"a": 8.279, "c": 3.883}, "sites": [["Pd", "4f", 0.3329, 0.3329, 0], ["Pd", "8i", 0.0014, 0.6704, 0], ["Pt", "4g", 0.3403, 0.6597, 0], ["Al", "2a", 0, 0, 0]], "relaxed_in": "r²SCAN", "before_relaxation": {"source": "a guess, made by putting other elements into another crystal's structure, and relaxing or resizing it with learned potentials", "space_group": "P4_2/mnm", "cell": {"a": 8.259, "c": 3.906}, "sites": [["Pd", "4f", 0.3321, 0.3321, 0], ["Pd", "8i", 0.0038, 0.6709, 0], ["Pt", "4g", 0.3421, 0.6579, 0], ["Al", "2a", 0, 0, 0]]}}, "notes_on_the_results": {"notes": ["The relaxed crystal is itself among the listed phases, one built by analogy with a form of MgPd₆Pt₂.", "No lower state came from starting with parallel or opposed spins. The first, coarse run had moments, which died in the relaxation."]}, "run_times": {"relaxation_and_ground_state": ["The learned potential PET-MAD, first guess at the structure, which DFT may not use (18 atoms): 17 s on 4 vCPUs (AMD EPYC).", "r²SCAN single point, 11 runs (18 atoms): from 21 s (108 k-points, light settings) to 67 s (350 k-points) on 4 vCPUs (Intel Xeon), summing to 8.4 min.", "r²SCAN single point, 9 runs (spin-polarised, light settings): from 12 s (18 atoms, 108 k-points) to 66 s (36 atoms, 54 k-points) on 16 vCPUs, summing to 4.9 min.", "r²SCAN relaxation, 2 runs (18 atoms, 160 k-points, spin-polarised, 4 steps): 23 to 84 s each on 16 vCPUs.", "r²SCAN single point with band energies (18 atoms, 160 k-points, bands at 109 k-points): 17 s on 16 vCPUs (AMD EPYC).", "r²SCAN single point with density of states (18 atoms, 64 k-points, 512-point k-mesh for the density of states): 29 s on 16 vCPUs (Intel Xeon).", "r²SCAN+SOC single point with density of states (18 atoms, 64 k-points, 512-point k-mesh for the density of states): 68 s on 16 vCPUs (Intel Xeon).", "Together these used 2.9 vCPU-hours."]}}